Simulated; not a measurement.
{"formula": "Ca6Rh2Au", "space_group": "Immm", "property": "Mössbauer parameters", "of": {"nucleus": "197Au"}, "method": {"name": "r²SCAN", "program": "dft", "known_error": "Those of linear gold(I) were 11 to 38% too small, and those of square-planar gold(III) up to 1.9 mm/s off, most of all where the measured one is near zero. These runs use the DFT code's usual PAW data, as the ground state did."}, "notes": ["The hyperfine field rests on the calculated magnetic order, leaves out its orbital and dipolar parts, which can be as large, and isn't given as a value. It has hardly been tested at this nucleus, and may be several times off.", "Spin–orbit coupling is left out, which can move the gradients at and beside Au. In our tests it moved some heavy elements' by next to nothing, and Bi's in Bi₂Se₃ by over half.", "The gradients are those of the magnetic state, whose order, uneven filling of the orbitals or slight distortion can give a site a gradient or an asymmetry that the structure's symmetry forbids.", "The line was fitted to shifts from −1.47 to +2.45 mm/s, so one outside that range may be further off."], "caution": "The crystal's structure or ground state is in some doubt; see the notes after the results.", "values": {"sites": {"Au1": {"isomer_shift_mm_per_s": null, "quadrupole_splitting_mm_per_s": -0.99, "Vzz_1e21_V_per_m2": -9.07, "asymmetry": 0.41, "Vzz_axis": "along a", "contact_hyperfine_field_T": null}, "Au2": {"isomer_shift_mm_per_s": null, "quadrupole_splitting_mm_per_s": -3.93, "Vzz_1e21_V_per_m2": -37.0, "asymmetry": 0.1, "Vzz_axis": "along b (towards a neighbouring Rh)", "contact_hyperfine_field_T": null}}}, "structure": {"cell": {"a": 9.568, "b": 9.569, "c": 10.673}, "sites": [["Ca", "8l", 0, 0.3058, 0.2453], ["Ca", "8m", 0.1764, 0, 0.1596], ["Ca", "8n", 0.2848, 0.3231, 0], ["Rh", "4g", 0, 0.1914, 0], ["Rh", "4i", 0, 0, 0.3759], ["Au", "2b", 0, 0.5, 0.5], ["Au", "2d", 0.5, 0, 0.5]], "relaxed_in": "r²SCAN", "starting_structure": "a calculated one from the Alexandria database"}, "ground_state": {"method": "r²SCAN", "program": "dft", "energy_above_hull_meV_per_atom": 45, "magnetic_order": "ferromagnetic"}, "notes_on_the_results": {"notes": ["The parameters are for atoms at rest. Velocities are for the γ ray of 77.3 keV. The splitting has the sign of eQVzz, for the ground level's tabulated quadrupole moment Q of +547 mb (Stone, IAEA, INDC(NDS)-0833, 2021). A site's number counts its element's sites in the structure's order.", "At Au1 the isomer shift comes out as +4.95 mm/s.", "At Au1 the calculation gives a contact hyperfine field of +19.5 T, counted as positive along the crystal's net spin moment.", "At Au2 the isomer shift comes out as +5.29 mm/s.", "At Au2 the calculation gives a contact hyperfine field of +9.4 T, counted as positive along the crystal's net spin moment.", "The isomer shift is against a source in Pt, from the density at the nucleus by a straight line that is fitted to the measured shifts of 12 sites. It misses those by nearly a fifth of their range, so the shift isn't given as a value.", "The remaining notes are on the crystal's structure and ground state.", "DFT often gives a metal weak moments that the real one lacks, so this one's may not be real."]}, "run_times": {"this_property": ["r²SCAN single point with electric field gradients (18 atoms, 384 k-points, spin-polarised): 3.9 min on 16 vCPUs (Intel Xeon).", "r²SCAN single point with electric field gradients on a coarser k-mesh as a check (18 atoms, 192 k-points, spin-polarised): 95 s on 16 vCPUs (Intel Xeon).", "Together these used 87 vCPU-minutes."]}}